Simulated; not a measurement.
{"formula": "Ag4Zn", "space_group": "C2/m", "property": "Bader charges", "method": {"name": "r²SCAN, with Bader's analysis of the density", "program": "our DFT code", "known_error": "In our tests on over 100 crystals, our DFT code's and VASP's mean charges of an element differed by 0.01 e in the median, and by about 0.3 e at most, in perchlorates, where our DFT code's match a calculation with all the electrons."}, "notes": ["A Bader charge is not an oxidation state: in a salt it's usually smaller, and in an alloy it also counts how the atoms share the space.", "Our own script averages the atoms' charges, and gives any maximum of the density on a bond between two like atoms of a non-metal or metalloid to those atoms.", "Electrons between the atoms, as in an electride, count as an atom's unless the density has a maximum there."], "structure": {"cell": {"a": 9.686, "b": 2.918, "c": 7.054, "beta": 123.46}, "sites": [["Ag", "4i", 0.2134, 0, 0.8036], ["Ag", "4i", 0.4093, 0, 0.6147], ["Zn", "2a", 0, 0, 0]], "relaxed_in": "r²SCAN", "starting_structure": "a calculated one from the Alexandria database"}, "values": {"mean_charges_e": {"Ag": -0.07, "Zn": 0.3}, "mean_basin_volumes_Å3": {"Ag": 17.4, "Zn": 13.5}}, "ground_state": {"method": "r²SCAN", "program": "our DFT code", "energy_above_hull_meV_per_atom": 10, "magnetic_order": "none"}, "run_times": {"this_property": ["Our DFT code, r²SCAN single point with Bader charges (5 atoms, 1,080 k-points): 44 s on 4 vCPUs (Intel Xeon)."]}}